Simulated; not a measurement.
{"formula": "ZrAgB", "space_group": "R3m", "property": "electric field gradients and quadrupole couplings", "method": {"name": "r²SCAN", "program": "dft", "known_error": "In our tests on 74 crystals, 83 quadrupole couplings of various elements lay typically 10% from the measured ones, and within 25% four times in five, though small ones can be far off."}, "notes": ["The gradients are for atoms at rest. Vzz is the tensor's principal value of largest size. A coupling is the size of eQVzz/h, for the isotope's tabulated quadrupole moment Q (Stone, IAEA, INDC(NDS)-0833, 2021). A site's number counts its element's sites in the structure's order."], "structure": {"cell": {"a": 3.18, "c": 31.142}, "sites": [["Zr", "3a", 0, 0, 0], ["Zr", "3a", 0, 0, 0.1096], ["Ag", "3a", 0, 0, 0.2571], ["Ag", "3a", 0, 0, 0.5196], ["B", "3a", 0, 0, 0.3881], ["B", "3a", 0, 0, 0.7214]], "relaxed_in": "r²SCAN", "starting_structure": "a calculated one from the Alexandria database"}, "values": {"sites": {"Zr1": {"Vzz_1e21_V_per_m2": 5.03, "asymmetry": 0.0, "isotope": "91Zr", "quadrupole_coupling_size_MHz": 21.4, "highest_NQR_line_MHz": 6.42}, "Zr2": {"Vzz_1e21_V_per_m2": 4.39, "asymmetry": 0.0, "isotope": "91Zr", "quadrupole_coupling_size_MHz": 18.7, "highest_NQR_line_MHz": 5.6}, "Ag1": {"Vzz_1e21_V_per_m2": 1.73, "asymmetry": 0.0}, "Ag2": {"Vzz_1e21_V_per_m2": 0.1, "asymmetry": 0.0}, "B1": {"Vzz_1e21_V_per_m2": -0.15, "asymmetry": 0.0, "Vzz_axis": "along c", "isotope": "11B", "quadrupole_coupling_size_MHz": 0.15, "highest_NQR_line_MHz": 0.075}, "B2": {"Vzz_1e21_V_per_m2": -0.18, "asymmetry": 0.0, "Vzz_axis": "along c", "isotope": "11B", "quadrupole_coupling_size_MHz": 0.178, "highest_NQR_line_MHz": 0.089}}}, "ground_state": {"method": "r²SCAN", "program": "dft", "energy_above_hull_meV_per_atom": 83, "magnetic_order": "none"}, "notes_on_the_results": {"notes": ["By Löwdin's projections, B1's p orbital along the axis of Vzz holds 0.95 electrons, and the two across it 0.84 each on average; B2's p orbital along the axis of Vzz holds 0.95 electrons, and the two across it 0.84 each on average. These counts move charge from anions to cations, so they compare only between sites with like neighbours, and to about 0.03 electron. In our tests an imbalance of under 0.2 electron followed the gradient poorly.", "At Zr1, Zr2, Ag1 and Ag2, a coarser mesh of k-points may change the gradient by up to a quarter, or by 0.04 × 10²¹ V/m² where it is small."]}, "run_times": {"this_property": ["r²SCAN single point with electric field gradients (6 atoms, 5,292 k-points): 22 s on 16 vCPUs (Intel Xeon).", "r²SCAN single point with electric field gradients (6 atoms, 2,000 k-points): 34 s on 4 vCPUs (Intel Xeon).", "r²SCAN single point (6 atoms, 1,024 k-points): 26 s on 4 vCPUs (Intel Xeon).", "Together these used 9.9 vCPU-minutes."]}}